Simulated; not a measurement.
{"formula": "ErPO4", "space_group": "I4_1/amd", "property": "point defect", "of": {"defect": "S on O's site"}, "method": {"name": "HSE06 supercell at one k-point, with the atoms held where r²SCAN left them after a search in PBEsol, and corrected for its size", "program": "VASP 6.6.1, with our DFT code for the band gap and the permittivities, and pydefect 0.10.1 for the correction"}, "notes": ["Charges from +4 to −2 were calculated, in a supercell of 72 atoms whose images lie 9.7 Å apart. There, at one mean-value k-point, away from Γ, VASP relaxed 30 defect structures with PBEsol, and then, with r²SCAN, the best at each charge that the defect held. A relaxation stops, often at its first step in the second functional, once it is predicted to gain under 4 meV more in the first or 8 meV in the second, and that gain is counted. One that runs out of steps may have up to 50 meV left. The size correction (after Kumagai and Oba) uses a static permittivity of 8.0 to 9.2 by axis.", "No charge more positive than +4 was calculated, though it may reach one, so a level may be missing. An electron that might trap itself beside it wasn't sought. Only the nearest neighbours are listed, so longer bonds may be left out.", "The remaining notes are on the crystal's structure and ground state.", "Er is calculated as trivalent, with its 4f electrons held in the core, so their moment and levels are left out. Its PAW file is pslibrary's, regenerated with an added f projector that was set by agreement with VASP.", "The gap in r²SCAN is usually too narrow, but the 4f levels that are left out, above all Pr's and Tb's, can really lie inside a wide gap, and make the real one narrower still."], "caution": "Some of these results are doubtful; see the notes after them.", "values": {"host_band_gap_eV": 8.09, "stable_charges": [4, 2, 0, -2], "further_charges_may_be_stable": true, "transition_levels": [{"charges": "+4/+2", "above_valence_band_eV": 0.03, "below_conduction_band_eV": 8.05}, {"charges": "+2/0", "above_valence_band_eV": 1.63, "below_conduction_band_eV": 6.46}, {"charges": "0/-2", "above_valence_band_eV": 6.31, "below_conduction_band_eV": 1.78}]}, "structure": {"origin_choice": 2, "cell": {"a": 6.835, "c": 5.971}, "sites": [["Er", "4a", 0, 0.75, 0.125], ["P", "4b", 0, 0.25, 0.375], ["O", "16h", 0, 0.0741, 0.2138]], "relaxed_in": "r²SCAN", "starting_structure": "a measured one from the Crystallography Open Database"}, "ground_state": {"method": "r²SCAN", "program": "our DFT code", "energy_above_hull_meV_per_atom": 0, "magnetic_order_without_4f_moments": "none"}, "notes_on_the_results": {"notes": ["VASP then ran HSE06 on seven of the defect's structures and on the perfect cell, with the atoms held. Those are the states that were stable in r²SCAN or might become so, and the hybrid hasn't tested any other charge. The valence-band top is the perfect cell's highest level, moved by r²SCAN's step from its k-point to the true top, and the gap of 8.1 eV is HSE06's by our DFT code. The 4f electrons of Er are held in the core, so any band edge, level or trapping that they would bring is left out.", "As the Fermi level rises through the gap, the defect's charge goes from +4 to +2, then 0, then −2. (+4/+2) lies 0.03 eV above the valence-band top and 8.05 eV below the conduction-band bottom. It takes more than one electron at once (negative U), and there the charge +3 lies 0.53 eV higher. (+2/0) lies 1.63 eV above the valence-band top and 6.46 eV below the conduction-band bottom. It takes more than one electron at once (negative U), and there the charge +1 lies 0.17 eV higher. (0/−2) lies 6.31 eV above the valence-band top and 1.78 eV below the conduction-band bottom. It takes more than one electron at once (negative U), and there the charge −1 lies 0.95 eV higher.", "Counting from the valence-band top, the study from r²SCAN's energies, in the same gap, has (+4/+2) at 0.01 eV; (+2/+1) at 1.54 eV; (+1/0) at 1.57 eV; (0/−2) at 6.27 eV.", "At a charge of 0, it has 1 P at 1.95 Å and 2 Er at 2.48 to 2.59 Å, where O had 1 P at 1.54 Å and 2 Er at 2.28 to 2.35 Å, and lies 0.4 Å off the site. At a charge of −2, it has 2 Er at 2.42 to 2.50 Å, 3 O at 2.76 to 2.83 Å and 1 P at 2.77 Å, where O had 1 P at 1.54 Å, 2 Er at 2.28 to 2.35 Å and 3 O at 2.40 to 2.57 Å, and lies 0.3 Å off the site, and one P atom has moved 1.3 Å away from the defect's site. At a charge of +2, it has 1 O at 1.70 Å, where O had 1 P at 1.54 Å and 2 Er at 2.28 to 2.35 Å (of which 2 Er are now 2.72 to 2.78 Å away and 1 P is now 2.10 Å away), and lies 1.0 Å off the site. At a charge of +4, it has 2 O at 1.63 Å, where O had 1 P at 1.54 Å and 2 Er at 2.28 to 2.35 Å (of which 2 Er are now 2.73 to 3.28 Å away and 1 P is now 2.30 Å away), and lies 1.3 Å off the site.", "That near the valence-band top, and at so high a charge, (+4/+2) may not lie in the gap at all, given the error of the correction for the cell's size.", "In the study in r²SCAN, the last hole at a charge of +4 is bound hardly more deeply, if at all, than one that traps itself in the perfect crystal, which gains 0.52 eV with its self-interaction avoided. So it may belong or pass to the host, and that charge may not be stable. HSE06 often makes so wide a gap too narrow, by a few tenths of an eV or, in the widest, by over 2 eV, so levels may lie further from one edge or both than is given, and one just inside the true gap may be missed.", "The remaining notes are on the crystal's structure and ground state.", "Learned potentials relaxed some other structures of this formula and put them higher, and DFT didn't calculate them, so one may still be lower."], "on_the_method": {"known_error": "This sort of defect wasn't checked systematically, but donors' levels deeper than 0.1 eV were 0.3 eV from measured ones on average, and anion vacancies' 0.5 eV."}}, "run_times": {"this_property": ["Our DFT code, r²SCAN single point (12 atoms, 4×4×4 k-mesh): 5 s on 4 vCPUs (Intel Xeon 6975P-C).", "Our DFT code, HSE06 single point with band energies (12 atoms, 32 k-points, bands at 1 k-point): 18 s on 16 vCPUs (AMD EPYC).", "Our DFT code, r²SCAN single point with band energies (12 atoms, 5×5×5 k-mesh, bands at 4 k-points): 6 s on 4 vCPUs (AMD EPYC).", "Our DFT code, r²SCAN DFPT Γ-point phonons, permittivity and Born charges with their ground state (12 atoms, 4×4×4 k-mesh): 47 s on 16 vCPUs (AMD EPYC).", "pydefect, finite-size charge corrections, 37 runs: 2 to 3 s each on 4 vCPUs (AMD EPYC), summing to 78 s.", "Its runs, timed or not, include those on the perfect crystal, and the semilocal search for the defect's structures."]}}